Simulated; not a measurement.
{"formula": "NaGaO2", "space_group": "Pna2_1", "property": "point defect", "of": {"defect": "Si on Ga's site"}, "method": {"name": "HSE06 supercell at one k-point, with the atoms held where r²SCAN left them after a search in PBEsol, and corrected for its size", "program": "VASP 6.6.1, with our DFT code for the band gap and the permittivities, and pydefect 0.10.1 for the correction"}, "notes": ["Charges from +1 to −1 were calculated, in a supercell of 64 atoms whose images lie 10.5 Å apart. There, at one mean-value k-point, away from Γ, VASP relaxed eleven defect structures with PBEsol, and then, with r²SCAN, the best at each charge that the defect held. A relaxation stops, often at its first step in the second functional, once it is predicted to gain under 4 meV more in the first or 8 meV in the second, and that gain is counted. One that runs out of steps may have up to 50 meV left. The size correction (after Kumagai and Oba) uses a static permittivity of 5.3 to 6.8 by axis.", "Only the nearest neighbours are listed, so longer bonds may be left out.", "The remaining notes are on the crystal's structure and ground state.", "The gap in r²SCAN is typically 20 to 30% too narrow, by our tests."], "caution": "Some of these results are doubtful; see the notes after them.", "values": {"host_band_gap_eV": 4.66, "stable_charges": [1, 0], "transition_levels": [{"charges": "+1/0", "above_valence_band_eV": 4.53, "below_conduction_band_eV": 0.13, "kind": "shallow donor"}]}, "structure": {"cell": {"a": 5.516, "b": 7.189, "c": 5.284}, "sites": [["Na", "4a", 0.0673, 0.1225, 0], ["Ga", "4a", 0.0639, 0.6262, 0.0159], ["O", "4a", 0.0398, 0.5888, 0.3617], ["O", "4a", 0.1124, 0.1632, 0.4353]], "relaxed_in": "r²SCAN", "starting_structure": "a measured one from the Crystallography Open Database"}, "ground_state": {"method": "r²SCAN", "program": "our DFT code", "energy_above_hull_meV_per_atom": 0, "magnetic_order": "none"}, "notes_on_the_results": {"notes": ["VASP then ran HSE06 on two of the defect's structures and on the perfect cell, with the atoms held. Those are the states that were stable in r²SCAN or might become so, and the hybrid hasn't tested any other charge. The valence-band top is the perfect cell's highest level, moved by r²SCAN's step from its k-point to the true top, and the gap of 4.7 eV is HSE06's by our DFT code.", "As the Fermi level rises through the gap, the defect's charge goes from +1 to 0. (+1/0) is shallow: no deeper state of its electron was found, and a hydrogen-like model with a calculated band mass of 0.37 free-electron masses binds it by roughly 0.13 eV. No negative state was found to be stable in the gap.", "Counting from the valence-band top, the study from r²SCAN's energies, in the same gap, has (+1/0) shallow, about 0.13 eV from the conduction-band bottom by a hydrogen-like model.", "At a charge of +1, it has 4 O at 1.64 Å, where Ga had 4 O at 1.85 Å.", "In HSE06 some of the charge is in a band at a charge of 0, so that state is left out.", "At a charge of −1 the extra electrons spread widely from each of the search's usual starting structures that settled in PBEsol, whose conduction band lies too low. So four distorted starting structures were relaxed again at a k-point where that band lies 0.85 eV higher. The lowest structure that kept those electrons localised was relaxed in r²SCAN at the usual k-point, and kept them there too.", "These further numbers aren't settled. A state at a charge of 0 isn't counted, since some of the charge is in a band. If it is counted, then by HSE06's own states, at +1 and 0, (+1/0) lies 0.15 eV inside the conduction band. The energy of so spread an electron depends on the cell. At its one k-point, the perfect crystal's lowest empty level lies 0.65 eV above the conduction-band bottom, and the electron gains up to 0.16 eV by exchange with itself.", "A shallow level's depth isn't the hybrid's own, since the model takes its mass and permittivity from the study in r²SCAN. HSE06 often makes so wide a gap too narrow, by a few tenths of an eV or, in the widest, by over 2 eV, so levels may lie further from one edge or both than is given, and one just inside the true gap may be missed."], "on_the_method": {"known_error": "Twenty donors' levels were 0.13 eV from measured ones on average, but the eight deeper than 0.1 eV were 0.3 off and the worst 1.2."}}, "run_times": {"this_property": ["Our DFT code, r²SCAN single point (16 atoms, 48 k-points): 7 s on 4 vCPUs (AMD EPYC).", "Our DFT code, HSE06 single point with band energies (16 atoms, 36 k-points, bands at 1 k-point): 28 s on 16 vCPUs (Intel Xeon).", "Our DFT code, r²SCAN single point with band energies (16 atoms, 96 k-points, bands at 4 k-points): 17 s on 4 vCPUs (Intel Xeon 6975P-C).", "Our DFT code, r²SCAN DFPT Γ-point phonons, permittivity and Born charges with their ground state (16 atoms, 48 k-points, further k-points of its own for the field's response): 1.7 min on 4 vCPUs (Intel Xeon 6975P-C).", "pydefect, finite-size charge corrections, 12 runs: 2 s each on 4 vCPUs, summing to 24 s.", "Its runs, timed or not, include those on the perfect crystal, and the semilocal search for the defect's structures."]}}